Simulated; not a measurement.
{"formula": "Ag2MgAlS4", "space_group": "I-4", "property": "electric field gradients and quadrupole couplings", "method": {"name": "r²SCAN", "program": "dft", "known_error": "In our tests on 74 crystals, none a known magnet or with a U, 83 quadrupole couplings lay typically 10% from the measured ones, but small ones can be far off, and in four salts with nearly degenerate d orbitals Fe's Mössbauer splittings were mostly 1.6 to 3 times too large."}, "notes": ["The gradients are for atoms at rest. Vzz is the tensor's principal value of largest size. A coupling is the size of eQVzz/h, for the isotope's tabulated quadrupole moment Q (Stone, IAEA, INDC(NDS)-0833, 2021). A site's number counts its element's sites in the structure's order.", "The gradients are those of the magnetic state, whose order, uneven filling of the orbitals or slight distortion can give a site a gradient or an asymmetry that the structure's symmetry forbids. Where it makes a site's atoms differ, the largest is given. An NQR line leaves out the hyperfine field of that order, which would split it."], "caution": "Some of these results are doubtful; see the notes after them.", "structure": {"cell": {"a": 5.706, "c": 10.873}, "sites": [["Ag", "2a", 0, 0, 0], ["Ag", "2c", 0, 0.5, 0.25], ["Mg", "2b", 0, 0, 0.5], ["Al", "2d", 0, 0.5, 0.75], ["S", "8g", 0.2241, 0.2649, 0.6322]], "relaxed_in": "r²SCAN", "starting_structure": "a calculated one from the Alexandria database"}, "values": {"sites": {"Ag1": {"Vzz_1e21_V_per_m2": -1.48, "asymmetry": 0.0}, "Ag2": {"Vzz_1e21_V_per_m2": 0.91, "asymmetry": 0.0}, "Mg": {"Vzz_1e21_V_per_m2": -0.34, "asymmetry": 0.0, "isotope": "25Mg", "quadrupole_coupling_size_MHz": 1.62, "highest_NQR_line_MHz": 0.487}, "Al": {"Vzz_1e21_V_per_m2": 0.09, "asymmetry": 0.0, "Vzz_axis": "along c", "isotope": "27Al", "quadrupole_coupling_size_MHz": 0.32, "highest_NQR_line_MHz": 0.096}, "S": {"Vzz_1e21_V_per_m2": -4.23, "asymmetry": 0.28, "isotope": "33S", "quadrupole_coupling_size_MHz": 7.1, "highest_NQR_line_MHz": 3.6}}}, "ground_state": {"method": "r²SCAN", "program": "dft", "energy_above_hull_meV_per_atom": 91, "magnetic_order": "ferromagnetic"}, "notes_on_the_results": {"notes": ["By Löwdin's projections, Al's p orbital along the axis of Vzz holds 0.55 electrons, and the two across it 0.55 each on average. These counts move charge from anions to cations, so they compare only between sites with like neighbours, and to about 0.03 electron. In our tests an imbalance of under 0.2 electron followed the gradient poorly.", "At Ag1, Ag2, Mg and S, a coarser mesh of k-points may change the gradient by up to a quarter, or by 0.04 × 10²¹ V/m² where it is small.", "The remaining notes are on the crystal's structure and ground state.", "DFT often gives a metal weak moments that the real one lacks, so this one's may not be real."]}, "run_times": {"this_property": ["r²SCAN single point with electric field gradients, 2 runs (8 atoms, spin-polarised): 49 s (1,024 k-points) and 1.9 min (2,304 k-points) on 16 vCPUs (Intel Xeon).", "r²SCAN single point (8 atoms, 576 k-points, spin-polarised): 58 s on 16 vCPUs (Intel Xeon).", "Together these used 59 vCPU-minutes."]}}